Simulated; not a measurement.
{"formula": "SbF5", "space_group": "I4/m", "property": "spin–orbit splittings at the band edges", "method": {"name": "r²SCAN with spin–orbit coupling", "program": "our DFT code", "known_error": "In our tests on 11 semiconductors with no atom heavier than tellurium, r²SCAN's split-off energies were typically 5% under the measured ones (in Carrier and Wei, arXiv:cond-mat/0403409), while its gaps are usually too narrow, and its spin splittings have had only one test against measurement (Sakano et al., arXiv:1205.3005)."}, "notes": ["The bands, and so the gap, were made self-consistent with spin–orbit coupling, with no atom moved.", "The crystal has an inversion, which with time reversal keeps every level twofold, so no band's spins are split.", "Coordinates of k are in the reciprocal axes of the conventional cell.", "The remaining notes are on the crystal's structure and ground state.", "The gap of a halide in r²SCAN+rVV10 is typically 25 to 35% too narrow, by our tests."], "caution": "The crystal's structure or ground state is in some doubt; see the notes after the results.", "values": {"r²SCAN_gap_without_the_coupling_eV": 4.77, "r²SCAN_gap_with_the_coupling_eV": 4.78, "valence_top_at": "near k = (0.67, 0.33, 0)", "conduction_bottom_at": "Γ", "valence_spin_splitting_meV": 0, "valence_spin_splitting_coefficient_α_eV_Å": 0, "conduction_spin_splitting_meV": 0, "conduction_spin_splitting_coefficient_α_eV_Å": 0}, "structure": {"cell": {"a": 6.253, "c": 4.047}, "sites": [["Sb", "2a", 0, 0, 0], ["F", "2b", 0, 0, 0.5], ["F", "8h", 0.0922, 0.2821, 0]], "relaxed_in": "r²SCAN+rVV10", "starting_structure": "a calculated one from the Alexandria database"}, "ground_state": {"method": "r²SCAN+rVV10", "program": "our DFT code", "energy_above_hull_meV_per_atom": 0, "magnetic_order": "none"}, "notes_on_the_results": {"notes": ["Without the coupling, neither edge is a threefold level that lies clear of the other bands, so no split-off energy is given.", "The remaining notes are on the crystal's structure and ground state.", "Only estimates put some other structures of this formula higher, so one may still be lower. They rest on stored DFT results in VASP's r²SCAN+rVV10, shifted by a fit to the scale of our DFT code's r²SCAN+rVV10. Only the shift depends on structures that a learned potential relaxed."]}, "run_times": {"this_property": ["Our DFT code, r²SCAN single point, 2 runs (6 atoms): 5 s (108 k-points) and 8 s (500 k-points) on 4 vCPUs (AMD EPYC).", "Our DFT code, r²SCAN single point with band energies, 4 runs (6 atoms, 108 k-points): from 4 s (bands at 29 k-points) to 7 s (bands at 108 k-points) on 4 vCPUs (AMD EPYC), summing to 21 s.", "Our DFT code, r²SCAN+SOC single point with band energies (6 atoms, 108 k-points, with a search for the band edges over many further k-points): 5 s on 16 vCPUs (AMD EPYC).", "Together these used 3.6 vCPU-minutes."]}}